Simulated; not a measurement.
{"formula": "La2MoO6", "space_group": "I4_1/acd", "property": "a calculation that gave no result", "of": {"calculation": "a core-hole calculation", "settings": {"element": "Mo"}}, "method": {"name": "a core-hole calculation, for the crystal as relaxed in r²SCAN", "program": "VASP 6.6.1"}, "notes": ["The remaining notes are on the crystal's structure and ground state.", "In a wide-gap oxide of Ti, V, Nb, Ta, Mo or W, the gap in r²SCAN is typically 0 to 15% below the measured edge of absorption, by our tests."], "structure": {"origin_choice": 2, "cell": {"a": 5.799, "c": 32.122}, "sites": [["La", "16d", 0, 0.25, 0.0385], ["Mo", "8a", 0, 0.25, 0.375], ["O", "16e", 0.2441, 0, 0.25], ["O", "32g", 0.1667, 0.0816, 0.8398]], "relaxed_in": "r²SCAN", "starting_structure": "a calculated one from the Materials Project"}, "ground_state": {"method": "r²SCAN", "program": "our DFT code", "energy_above_hull_meV_per_atom": 0, "magnetic_order": "none"}, "notes_on_the_results": {"notes": ["It was stopped before it finished."]}, "run_times": {"this_calculation": ["VASP, r²SCAN ground state with its core levels (36 atoms, 100 k-points): 33 min on 16 vCPUs (AMD EPYC).", "VASP, r²SCAN ΔSCF core-level binding energy from a ground state and a core-hole run, unfinished (288 atoms, 9 k-points): 16 h on 16 vCPUs (AMD EPYC).", "Together these used 265 vCPU-hours."]}}